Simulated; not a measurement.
{"formula": "Pd3Se2S", "space_group": "P4_2/mbc", "property": "relaxed structure and formation energy", "method": {"name": "r²SCAN", "program": "dft", "known_error": "On compounds other than oxides and halides in our tests, it missed measured formation enthalpies by 0.06 eV per atom and volumes by 1.6% on average. Its competing phases and elements may have used any of our builds. Put on one zero, their energies agreed within 0.13 meV per atom in nine of ten, but about one magnetic run in fifty ended in another state."}, "notes": ["A learned potential took the relaxation's first steps, and DFT finished it. No distortion of lower symmetry was looked for, except any that an order of spins or orbitals brings, so the crystal may be unstable against one.", "The hull is built from a list of measured and predicted phases of these elements, in the same method. Most of those were relaxed by a learned potential and then loosely by DFT, which in a few left the potential's cell as it was.", "In our tests the cohesive energies of 22 transition metals missed by 0.4 eV per atom on average, and a compound carries its elements' errors in proportion.", "A label such as Pd1 counts that element's sites, in the structure's order.", "Our list of phases has no other structure of this formula, so none was compared.", "The relaxed crystal is itself among the listed phases, one from the Materials Project."], "caution": "Some of these results are doubtful; see the notes after them.", "values": {"formation_energy_eV_per_atom": -0.42, "energy_above_hull_meV_per_atom": 0, "cohesive_energy_eV_per_atom": 3.8, "band_gap_eV": 0.49, "gap_is_direct": false, "least_direct_gap_eV": 0.54, "density_g_per_cm3": 7.35, "volume_Å3_per_atom": 19.17, "magnetic_order": "none", "dimensions_of_bonding": 3, "is_polar": false, "nearest_neighbours_Å": {"Pd–S": 2.33, "Pd–Se": 2.45}, "neighbours": {"Pd1": "2 S at 2.34 Å and 2 Se at 2.46 Å [PdS₂Se₂ square, angles 82 to 95°]", "Pd2": "4 Se (2 at 2.45 and 2 at 2.48 Å) and 1 Pd at 3.18 Å [PdSe₄ square, angles 79 to 103°]", "Pd3": "2 S at 2.33 Å and 2 Se at 2.48 Å [PdS₂Se₂ square, angles 78 to 97°]", "Se": "4 Pd (1 at 2.45, 1 at 2.46 and 2 at 2.48 Å)", "S": "4 Pd (2 at 2.33 and 2 at 2.34 Å)"}, "lowest_mixture_of_other_formulas": [{"formula": "PdSe", "space_group": "P4_2/m", "share_of_atoms": 0.667, "formation_energy_eV_per_atom": -0.389, "structure_is_from": "the Materials Project"}, {"formula": "PdS", "space_group": "P4_2/m", "share_of_atoms": 0.333, "formation_energy_eV_per_atom": -0.467, "structure_is_from": "the Materials Project"}], "energy_above_that_mixture_meV_per_atom": -5}, "structure": {"cell": {"a": 11.483, "c": 6.978}, "sites": [["Pd", "8g", 0.1087, 0.6087, 0.25], ["Pd", "8h", 0.0442, 0.1312, 0], ["Pd", "8h", 0.2223, 0.3605, 0], ["Se", "16i", 0.114, 0.8221, 0.2231], ["S", "8g", 0.4051, 0.9051, 0.25]], "relaxed_in": "r²SCAN", "before_relaxation": {"source": "a calculated one from the Materials Project", "space_group": "P4_2/mbc", "cell": {"a": 11.479, "c": 6.978}, "sites": [["Pd", "8g", 0.1084, 0.6084, 0.25], ["Pd", "8h", 0.0448, 0.1311, 0], ["Pd", "8h", 0.2228, 0.3603, 0], ["Se", "16i", 0.1133, 0.8218, 0.223], ["S", "8g", 0.4048, 0.9048, 0.25]]}}, "notes_on_the_results": {"notes": ["With a gap as narrow as this crystal's, r²SCAN can put the wrong valley lowest, as it does in Ge.", "Through their 2 Se and 2 S, Pd1 and Pd3 each share an edge with 1 Pd, and corners with 10 Pd (Pd–S/Se–Pd 100 to 128°). Through its 4 Se, Pd2 shares an edge with 1 Pd, and corners with 10 Pd (Pd–Se–Pd 104 to 124°).", "The formation energy is relative to fcc Pd (ferromagnetic in r²SCAN, unlike the real metal; the moments lower that metal by about 10 meV per Pd atom), trigonal Se and orthorhombic S₈.", "No moments survive from a start with parallel spins.", "The band gap is indirect, from Z to a point near k = (0.01, 0.01, 0.35). At their nearest, the two edges' k-points lie 0.14 Å⁻¹ apart. The least direct gap lies at a point near k = (0.03, 0.03, 0.39). Here k is in the reciprocal axes of the conventional cell.", "In r²SCAN, a gap as narrow as this crystal's is often half the real one, or less."]}, "run_times": {"relaxation_and_ground_state": ["The learned potential PET-MAD, first guess at the structure, which DFT may not use (48 atoms): 16 s on 4 vCPUs (AMD EPYC).", "r²SCAN single point, 3 runs (48 atoms): from 26 s (54 k-points) to 39 s (64 k-points) on 16 vCPUs (Intel Xeon), summing to 1.7 min.", "r²SCAN relaxation (48 atoms, 24 k-points, 5 steps): 40 s on 16 vCPUs (Intel Xeon).", "r²SCAN single point with band energies, 3 runs (48 atoms, 24 k-points): from 38 s (bands at 12 k-points) to 74 s (bands at 19 k-points) on 16 vCPUs (Intel Xeon), summing to 2.6 min.", "Together these used 81 vCPU-minutes."]}}